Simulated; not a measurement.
{"material": "PtIn₂ on O-terminated diamond(001)", "family": "contacts to diamond", "design": {"semiconductor": "diamond", "face": "(001)", "contact": "PtIn2", "termination": "O"}, "name": "PtIn₂ on O-terminated diamond(001)", "semiconductor": "diamond", "semiconductor_face": "(001)", "contact": "PtIn2", "contact_structure": "relaxed from COD 9009697", "contact_space_group": "Fm-3m", "spin": "none, so any magnetic order is left out", "terminating_element": "O", "segregated_element": null, "method": "Periodic cells of alternating semiconductor and contact, each with two interfaces and its own orientation of the contact, which takes the strain. The learned potential PET-MAD chose each cell's endings and arrangement. Our DFT code then relaxed all but the semiconductor's middle in r²SCAN (PAW, 480 eV). A barrier joins r²SCAN's Fermi level to the bulk's HSE06 band edges through the electrostatic potential in that middle, with spin–orbit coupling in the valence edge. It and the interface energy are means of the cell's two interfaces. The interface energy is against the bulk semiconductor and the strained contact, whose strain energy is the learned potential's, at the chemical potentials given, which are in the middle of any range that is left free, and against the pure element for any added atoms. That with no reservoir has each cell at the potentials that favour it least, of those that the two crystals allow. A relaxation has settled once its forces are under 0.12 eV/Å and the next step promises under 0.03 eV, or once they are under 0.35 eV/Å and two steps have gained under 0.03 eV.", "check_against_measurements": {"summary": "This method failed its comparison with measurements on such contacts. Against published hole barriers of 38 contacts on bare or terminated diamond, it was 0.62 eV off (root mean square), and 0.31 eV too high on average. The difference between two contacts or terminations was 0.66 eV off, which ties with the 0.67 eV of predicting none. Compounds and interface energies are unchecked. That comparison came before terminated faces were made to keep their order, and a rerun of most of those cases was no better. The calculated gap is 5.30 eV, against a measured 5.47 (as quoted by Baumann and Nemanich, Journal of Applied Physics 83, 2072, 1998). So these values are this method's, and aren't known to be a real contact's.", "properties": {}}, "notes": ["with one cell, the barrier is that of the arrangement found, and another search could give a different one", "the interface energy includes the added atoms' binding, against their own gas or crystal, so it can be negative", "every interface is clean and at 0 K; the search lets the outer 3 to 4 Å of each crystal mix, which for a reactive metal can take up most or all of the contact, as that may be only 11 Å thick", "the search is short and can miss the lowest arrangement, and the barriers have no image lowering or band bending", "the k-mesh is shifted to leave out the zone's centre, so states at a band's very edge aren't sampled; a negative barrier means that the Fermi level lies in the band, and its size is rough", "VASP supplied the band edges' small steps from the k-mesh to the true extrema, and the spin–orbit shift", "each face has one terminating atom for each of its outer atoms, and the search favoured arrangements that keep that layer on it under the contact"], "electron_barrier_eV": 2.8, "hole_barrier_eV": 2.5, "hse06_band_gap_eV": 5.3, "interface_energy_J_per_m2": -1.23, "interface_energy_with_no_reservoir_J_per_m2": -1.23, "values_are": "means over the cells", "cells_without_a_result": 0, "barrier_standard_error_eV": 0.52, "barrier_standard_error_is": "from the 0.52 eV by which such a contact's cells usually scatter", "chemical_potentials_against_the_elements_eV": {"C": 0.0, "Pt": -0.91, "In": -0.46}, "cells": [{"contact_face": "(110)", "contact_strains_percent": [2.1, -3.7], "area_angstrom2": 57.1, "formula": "C198In24O18Pt12", "electron_barrier_eV": 2.8, "hole_barrier_eV": 2.5, "interface_energy_J_per_m2": -1.23, "rough_electron_barriers_at_the_semiconductors_upper_and_lower_faces_from_the_field_in_its_middle_eV": [3.07, 2.53], "k_mesh": [4, 4, 1], "largest_force_eV_per_angstrom": 0.154, "relaxation_settled": true, "thickest_mixed_layer_angstrom": 0.0, "contact_atoms": 36, "contact_atoms_over_3.6_angstrom_from_the_semiconductors": 31, "structure_from_the_learned_potential": {"lattice_angstrom": [[-7.553, 0.0, 0.0], [-2.518, -7.553, 0.0], [3.407, 0.532, 36.403]], "species": ["In", "In", "In", "In", "Pt", "Pt", "Pt", "Pt", "In", "In", "In", "In", "O", "O", "O", "O", "O", "O", "O", "O", "O", "C", "C", "C", "C", "C", "C", "C", "C", "C", "C", "C", "C", "C", "C", "C", "C", "C", "C", "C", "C", "C", "C", "C", "C", "C", "C", "C", "C", "C", "C", "C", "C", "C", "C", "C", "C", "C", "C", "C", "C", "C", "C", "C", "C", "C", "C", "C", "C", "C", "C", "C", "C", "C", "C", "C", "C", "C", "C", "C", "C", "C", "C", "C", "C", "C", "C", "C", "C", "C", "C", "C", "C", "C", "C", "C", "C", "C", "C", "C", "C", "C", "C", "C", "C", "C", "C", "C", "C", "C", "C", "C", "C", "C", "C", "C", "C", "C", "C", "C", "C", "C", "C", "C", "C", "C", "C", "C", "C", "C", "C", "C", "C", "C", "C", "C", "C", "C", "C", "C", "C", "C", "C", "C", "C", "C", "C", "C", "C", "C", "C", "C", "C", "C", "C", "C", "C", "C", "C", "C", "C", "C", "C", "C", "C", "C", "C", "C", "C", "C", "C", "C", "C", "C", "C", "C", "C", "C", "C", "C", "C", "C", "C", "C", "C", "C", "C", "C", "C", "C", "C", "C", "C", "C", "C", "C", "C", "C", "C", "C", "C", "C", "C", "C", "C", "C", "C", "C", "C", "C", "C", "C", "C", "C", "C", "C", "C", "C", "C", "O", "O", "O", "O", "O", "O", "O", "O", "O", "In", "In", "In", "In", "Pt", "Pt", "Pt", "Pt", "In", "In", "In", "In", "In", "In", "In", "In", "Pt", "Pt", "In", "In", "In", "In", "Pt", "Pt"], "cartesian_positions_angstrom": [[-6.022, -3.071, -14.522], [-8.584, -4.966, -14.508], [-3.508, -1.286, -14.462], [-3.585, -6.744, -14.44], [-6.068, -0.242, -14.421], [-3.517, -4.009, -14.06], [-7.269, -4.039, -12.421], [-2.301, -0.261, -12.33], [-7.4, -1.316, -12.32], [-7.284, -6.754, -12.296], [-4.767, -5.037, -11.8], [-2.335, -3.02, -11.736], [-3.753, -3.777, -10.216], [-8.741, -3.773, -10.121], [-6.19, -3.753, -10.054], [-5.028, -1.299, -9.694], [-2.501, -1.277, -9.684], [-2.502, -6.271, -9.693], [-7.546, -6.243, -9.679], [-7.52, -1.293, -9.68], [-5.017, -6.235, -9.67], [-3.357, -3.787, -8.906], [-1.655, -3.78, -8.881], [-6.274, -1.268, -8.862], [-3.784, -1.268, -8.859], [-6.31, -6.281, -8.86], [-8.833, -6.279, -8.85], [-1.254, -1.272, -8.846], [-6.279, -3.773, -8.854], [-3.732, -6.286, -8.845], [-3.732, -2.524, -8.017], [-6.297, -5.029, -8.013], [-3.729, -5.029, -8.011], [-6.289, -0.002, -8.009], [-6.29, -2.52, -8.012], [-1.254, -0.002, -8.007], [-6.288, -7.55, -8.012], [-1.299, -2.523, -8.001], [-8.85, -5.031, -7.999], [-5.014, -2.535, -7.132], [-5.016, -5.017, -7.129], [-7.568, -5.022, -7.128], [-7.564, -2.533, -7.126], [-7.549, -7.551, -7.119], [-5.032, -7.545, -7.113], [-7.55, -0.005, -7.113], [-2.517, -2.49, -7.08], [-2.515, -5.056, -7.08], [-5.026, -1.263, -6.232], [-7.554, -6.29, -6.231], [-5.03, -6.285, -6.235], [-5.027, -3.773, -6.229], [-7.556, -1.263, -6.229], [-7.553, -3.781, -6.229], [-2.519, -1.245, -6.207], [-2.52, -3.775, -6.209], [-2.512, -6.302, -6.208], [-6.291, -1.267, -5.342], [-6.289, -6.285, -5.344], [-6.292, -3.778, -5.343], [-8.809, -3.775, -5.336], [-8.806, -6.3, -5.335], [-1.257, -1.253, -5.331], [-3.777, -1.253, -5.33], [-3.775, -3.772, -5.334], [-3.777, -6.299, -5.335], [-3.782, 0.005, -4.45], [-6.294, -5.032, -4.452], [-3.779, -5.031, -4.451], [-1.259, -2.517, -4.447], [-6.293, -0.001, -4.452], [-6.294, -2.522, -4.452], [-8.808, -5.04, -4.452], [-1.258, 0.0, -4.441], [-3.776, -2.516, -4.447], [-2.518, -5.036, -3.561], [-2.518, -2.518, -3.561], [-7.553, -5.036, -3.561], [-7.553, -2.518, -3.561], [-7.553, 0.0, -3.561], [-5.036, -5.036, -3.561], [-5.036, -2.518, -3.561], [-5.036, 0.0, -3.561], [-2.518, 0.0, -3.561], [-2.518, -3.777, -2.67], [-2.518, -1.259, -2.67], [-7.553, -3.777, -2.67], [-7.553, -1.259, -2.67], [-2.518, -6.294, -2.67], [-5.036, -3.777, -2.67], [-5.036, -1.259, -2.67], [-7.553, -6.294, -2.67], [-5.036, -6.294, -2.67], [-8.812, -6.294, -1.78], [-1.259, -3.777, -1.78], [-6.294, -6.294, -1.78], [-6.294, -3.777, -1.78], [-6.294, -1.259, -1.78], [-3.777, -6.294, -1.78], [-3.777, -3.777, -1.78], [-3.777, -1.259, -1.78], [-1.259, -1.259, -1.78], [-8.812, -5.036, -0.89], [-1.259, -2.518, -0.89], [-6.294, -5.036, -0.89], [-6.294, -2.518, -0.89], [-6.294, 0.0, -0.89], [-3.777, -5.036, -0.89], [-3.777, -2.518, -0.89], [-3.777, 0.0, -0.89], [-1.259, 0.0, -0.89], [-7.553, -7.553, 0.0], [-7.553, -5.036, 0.0], [-5.036, -7.553, 0.0], [-5.036, -5.036, 0.0], [-5.036, -2.518, 0.0], [-2.518, -7.553, 0.0], [-2.518, -5.036, 0.0], [-2.518, -2.518, 0.0], [-7.553, -2.518, 0.0], [-7.553, -6.294, 0.89], [-7.553, -3.777, 0.89], [-5.036, -6.294, 0.89], [-5.036, -3.777, 0.89], [-5.036, -1.259, 0.89], [-2.518, -6.294, 0.89], [-2.518, -3.777, 0.89], [-2.518, -1.259, 0.89], [-7.553, -1.259, 0.89], [-3.777, -1.259, 1.78], [-6.294, -6.294, 1.78], [-1.259, -1.259, 1.78], [-3.777, -6.294, 1.78], [-3.777, -3.777, 1.78], [-6.294, -1.259, 1.78], [-8.812, -6.294, 1.78], [-8.812, -3.777, 1.78], [-6.294, -3.777, 1.78], [-6.294, -7.553, 2.67], [-6.294, -5.036, 2.67], [-3.777, -7.553, 2.67], [-3.777, -5.036, 2.67], [-3.777, -2.518, 2.67], [-8.812, -7.553, 2.67], [-8.812, -5.036, 2.67], [-1.259, -2.518, 2.67], [-6.294, -2.518, 2.67], [-2.518, -2.518, 3.561], [-2.518, 0.0, 3.561], [-7.553, -2.518, 3.561], [-2.518, -7.553, 3.561], [-2.518, -5.036, 3.561], [-5.036, -2.518, 3.561], [-7.553, -7.553, 3.561], [-7.553, -5.036, 3.561], [-5.036, -5.036, 3.561], [-5.034, -1.257, 4.449], [-2.521, -6.294, 4.449], [-2.519, -3.778, 4.451], [-5.038, -3.777, 4.449], [-7.553, -1.257, 4.446], [-5.038, -6.294, 4.45], [-2.516, -1.258, 4.45], [-7.554, -3.78, 4.447], [-7.556, -6.295, 4.45], [-3.776, -1.257, 5.338], [-1.257, -3.78, 5.34], [-6.296, -3.779, 5.336], [-3.781, -3.773, 5.338], [-3.779, -6.293, 5.332], [-6.296, -1.254, 5.336], [-1.256, -1.26, 5.337], [-6.298, -6.296, 5.339], [-8.815, -6.291, 5.342], [-6.298, -2.518, 6.211], [-3.78, -2.507, 6.225], [-3.784, -5.034, 6.221], [-1.261, -2.526, 6.223], [-1.256, 0.0, 6.219], [-6.3, -5.044, 6.232], [-8.813, -5.036, 6.233], [-8.813, -7.543, 6.235], [-3.778, 0.001, 6.23], [-7.55, -2.532, 7.098], [-5.046, -2.504, 7.097], [-2.526, -5.03, 7.109], [-5.036, -5.043, 7.112], [-2.511, -0.008, 7.108], [-2.522, -7.547, 7.114], [-2.52, -2.516, 7.12], [-7.557, -5.044, 7.14], [-7.554, -7.543, 7.137], [-7.553, -1.288, 7.969], [-5.041, -3.749, 7.962], [-2.539, -6.252, 8.004], [-5.012, -6.336, 8.0], [-2.505, -1.252, 8.007], [-7.545, -3.794, 8.013], [-5.055, -1.238, 8.013], [-2.545, -3.787, 8.007], [-7.556, -6.294, 8.058], [-1.22, -1.26, 8.884], [-1.273, -3.774, 8.892], [-6.256, -3.783, 8.884], [-3.774, -1.262, 8.891], [-6.337, -1.253, 8.901], [-3.83, -3.776, 8.889], [-3.778, -6.287, 8.932], [-6.235, -6.298, 8.929], [-8.868, -6.292, 8.947], [-6.288, -2.522, 9.722], [-1.246, -2.515, 9.728], [-8.85, -5.016, 9.74], [-3.78, -0.017, 9.735], [-3.81, -2.521, 9.73], [-5.878, -5.037, 9.765], [-0.876, -0.004, 9.779], [-9.243, -7.55, 9.794], [-4.172, -5.022, 9.811], [-7.554, -2.536, 10.556], [-2.532, -2.525, 10.556], [-5.047, -2.506, 10.559], [-3.901, -0.101, 10.934], [-8.873, -4.93, 10.944], [-1.338, -0.094, 11.024], [-6.361, -5.01, 11.03], [-3.732, -4.949, 11.071], [-6.306, -0.04, 11.094], [-7.709, -6.23, 12.474], [-7.664, -0.697, 12.653], [-5.01, -4.56, 12.684], [-2.548, -2.473, 13.006], [-7.611, -3.421, 13.18], [-5.241, -7.317, 13.206], [-8.93, -7.219, 14.868], [-3.959, -3.552, 15.012], [-8.896, -4.506, 15.209], [-3.914, -6.307, 15.21], [-6.437, -2.427, 15.261], [-3.948, -0.697, 15.279], [-2.693, -2.538, 17.366], [-7.738, -6.286, 17.403], [-7.636, -0.654, 17.403], [-5.141, -4.474, 17.394], [-5.164, -7.274, 17.47], [-7.689, -3.472, 17.48], [-6.469, -2.519, 19.76], [-3.933, -6.272, 19.705], [-3.883, -0.703, 19.7], [-8.88, -4.445, 19.768], [-8.94, -7.258, 19.708], [-3.9, -3.49, 19.646]]}, "structure_relaxed_in_r2scan": {"lattice_angstrom": [[-7.553, 0.0, 0.0], [-2.518, -7.553, 0.0], [3.378, 0.744, 36.577]], "species": ["In", "In", "In", "In", "Pt", "Pt", "Pt", "Pt", "In", "In", "In", "In", "O", "O", "O", "O", "O", "O", "O", "O", "O", "C", "C", "C", "C", "C", "C", "C", "C", "C", "C", "C", "C", "C", "C", "C", "C", "C", "C", "C", "C", "C", "C", "C", "C", "C", "C", "C", "C", "C", "C", "C", "C", "C", "C", "C", "C", "C", "C", "C", "C", "C", "C", "C", "C", "C", "C", "C", "C", "C", "C", "C", "C", "C", "C", "C", "C", "C", "C", "C", "C", "C", "C", "C", "C", "C", "C", "C", "C", "C", "C", "C", "C", "C", "C", "C", "C", "C", "C", "C", "C", "C", "C", "C", "C", "C", "C", "C", "C", "C", "C", "C", "C", "C", "C", "C", "C", "C", "C", "C", "C", "C", "C", "C", "C", "C", "C", "C", "C", "C", "C", "C", "C", "C", "C", "C", "C", "C", "C", "C", "C", "C", "C", "C", "C", "C", "C", "C", "C", "C", "C", "C", "C", "C", "C", "C", "C", "C", "C", "C", "C", "C", "C", "C", "C", "C", "C", "C", "C", "C", "C", "C", "C", "C", "C", "C", "C", "C", "C", "C", "C", "C", "C", "C", "C", "C", "C", "C", "C", "C", "C", "C", "C", "C", "C", "C", "C", "C", "C", "C", "C", "C", "C", "C", "C", "C", "C", "C", "C", "C", "C", "C", "C", "C", "C", "C", "C", "C", "C", "O", "O", "O", "O", "O", "O", "O", "O", "O", "In", "In", "In", "In", "Pt", "Pt", "Pt", "Pt", "In", "In", "In", "In", "In", "In", "In", "In", "Pt", "Pt", "In", "In", "In", "In", "Pt", "Pt"], "cartesian_positions_angstrom": [[-6.03, -3.27, -14.629], [-8.557, -5.166, -14.626], [-3.486, -1.464, -14.556], [-3.573, -6.973, -14.566], [-6.056, -0.449, -14.528], [-3.493, -4.197, -14.297], [-7.3, -4.243, -12.484], [-2.297, -0.461, -12.373], [-7.404, -1.528, -12.446], [-7.314, -6.977, -12.389], [-4.801, -5.25, -12.172], [-2.373, -3.23, -11.89], [-3.767, -3.788, -10.215], [-8.746, -3.769, -10.141], [-6.206, -3.749, -10.062], [-5.032, -1.294, -9.686], [-2.509, -1.276, -9.7], [-2.51, -6.276, -9.696], [-7.55, -6.247, -9.69], [-7.54, -1.308, -9.691], [-5.026, -6.24, -9.685], [-3.375, -3.781, -8.939], [-1.644, -3.775, -8.909], [-6.288, -1.272, -8.871], [-3.774, -1.267, -8.87], [-6.295, -6.274, -8.87], [-8.829, -6.279, -8.866], [-1.264, -1.271, -8.864], [-6.274, -3.768, -8.87], [-3.753, -6.278, -8.866], [-3.736, -2.521, -8.027], [-6.293, -5.027, -8.016], [-3.732, -5.024, -8.025], [-6.291, -0.0, -8.018], [-6.291, -2.517, -8.011], [-1.253, 0.003, -8.018], [-6.291, -7.546, -8.021], [-1.295, -2.521, -8.012], [-8.852, -5.028, -8.013], [-5.016, -2.531, -7.135], [-5.016, -5.018, -7.135], [-7.568, -5.017, -7.135], [-7.566, -2.53, -7.132], [-7.55, -7.549, -7.123], [-5.032, -7.545, -7.121], [-7.55, -0.003, -7.118], [-2.516, -2.488, -7.093], [-2.518, -5.057, -7.089], [-5.028, -1.262, -6.241], [-7.557, -6.285, -6.238], [-5.028, -6.285, -6.238], [-5.029, -3.774, -6.237], [-7.555, -1.264, -6.237], [-7.557, -3.774, -6.236], [-2.518, -1.246, -6.217], [-2.516, -3.772, -6.22], [-2.517, -6.302, -6.216], [-6.29, -1.26, -5.349], [-6.293, -6.289, -5.348], [-6.293, -3.775, -5.346], [-8.81, -3.774, -5.336], [-8.81, -6.299, -5.337], [-1.256, -1.251, -5.337], [-3.777, -1.253, -5.339], [-3.774, -3.774, -5.338], [-3.776, -6.298, -5.337], [-3.78, 0.003, -4.452], [-6.294, -5.033, -4.454], [-3.778, -5.036, -4.449], [-1.259, -2.513, -4.448], [-6.292, -0.002, -4.451], [-6.293, -2.516, -4.455], [-8.811, -5.037, -4.45], [-1.259, 0.002, -4.445], [-3.777, -2.513, -4.448], [-2.518, -5.036, -3.561], [-2.518, -2.518, -3.561], [-7.553, -5.036, -3.561], [-7.553, -2.518, -3.561], [-7.553, 0.0, -3.561], [-5.036, -5.036, -3.561], [-5.036, -2.518, -3.561], [-5.036, 0.0, -3.561], [-2.518, 0.0, -3.561], [-2.518, -3.777, -2.67], [-2.518, -1.259, -2.67], [-7.553, -3.777, -2.67], [-7.553, -1.259, -2.67], [-2.518, -6.294, -2.67], [-5.036, -3.777, -2.67], [-5.036, -1.259, -2.67], [-7.553, -6.294, -2.67], [-5.036, -6.294, -2.67], [-8.812, -6.294, -1.78], [-1.259, -3.777, -1.78], [-6.294, -6.294, -1.78], [-6.294, -3.777, -1.78], [-6.294, -1.259, -1.78], [-3.777, -6.294, -1.78], [-3.777, -3.777, -1.78], [-3.777, -1.259, -1.78], [-1.259, -1.259, -1.78], [-8.812, -5.036, -0.89], [-1.259, -2.518, -0.89], [-6.294, -5.036, -0.89], [-6.294, -2.518, -0.89], [-6.294, 0.0, -0.89], [-3.777, -5.036, -0.89], [-3.777, -2.518, -0.89], [-3.777, 0.0, -0.89], [-1.259, 0.0, -0.89], [-7.553, -7.553, 0.0], [-7.553, -5.036, 0.0], [-5.036, -7.553, 0.0], [-5.036, -5.036, 0.0], [-5.036, -2.518, 0.0], [-2.518, -7.553, 0.0], [-2.518, -5.036, 0.0], [-2.518, -2.518, 0.0], [-7.553, -2.518, 0.0], [-7.553, -6.294, 0.89], [-7.553, -3.777, 0.89], [-5.036, -6.294, 0.89], [-5.036, -3.777, 0.89], [-5.036, -1.259, 0.89], [-2.518, -6.294, 0.89], [-2.518, -3.777, 0.89], [-2.518, -1.259, 0.89], [-7.553, -1.259, 0.89], [-3.777, -1.259, 1.78], [-6.294, -6.294, 1.78], [-1.259, -1.259, 1.78], [-3.777, -6.294, 1.78], [-3.777, -3.777, 1.78], [-6.294, -1.259, 1.78], [-8.812, -6.294, 1.78], [-8.812, -3.777, 1.78], [-6.294, -3.777, 1.78], [-6.294, -7.553, 2.67], [-6.294, -5.036, 2.67], [-3.777, -7.553, 2.67], [-3.777, -5.036, 2.67], [-3.777, -2.518, 2.67], [-8.812, -7.553, 2.67], [-8.812, -5.036, 2.67], [-1.259, -2.518, 2.67], [-6.294, -2.518, 2.67], [-2.518, -2.518, 3.561], [-2.518, 0.0, 3.561], [-7.553, -2.518, 3.561], [-2.518, -7.553, 3.561], [-2.518, -5.036, 3.561], [-5.036, -2.518, 3.561], [-7.553, -7.553, 3.561], [-7.553, -5.036, 3.561], [-5.036, -5.036, 3.561], [-5.034, -1.257, 4.45], [-2.518, -6.294, 4.451], [-2.516, -3.778, 4.452], [-5.035, -3.778, 4.449], [-7.552, -1.257, 4.449], [-5.036, -6.295, 4.452], [-2.516, -1.257, 4.45], [-7.553, -3.779, 4.45], [-7.554, -6.294, 4.453], [-3.776, -1.255, 5.341], [-1.256, -3.782, 5.343], [-6.294, -3.779, 5.338], [-3.778, -3.775, 5.34], [-3.777, -6.295, 5.34], [-6.294, -1.254, 5.339], [-1.256, -1.261, 5.34], [-6.296, -6.295, 5.345], [-8.813, -6.293, 5.346], [-6.294, -2.517, 6.216], [-3.777, -2.509, 6.226], [-3.778, -5.035, 6.228], [-1.258, -2.527, 6.227], [-1.254, -0.002, 6.228], [-6.294, -5.042, 6.238], [-8.81, -5.038, 6.239], [-8.813, -7.545, 6.24], [-3.775, 0.001, 6.237], [-7.546, -2.533, 7.103], [-5.042, -2.502, 7.101], [-2.522, -5.028, 7.118], [-5.03, -5.042, 7.121], [-2.51, -0.009, 7.116], [-2.521, -7.547, 7.126], [-2.518, -2.516, 7.122], [-7.553, -5.047, 7.145], [-7.553, -7.546, 7.142], [-7.553, -1.291, 7.977], [-5.037, -3.744, 7.972], [-2.534, -6.25, 8.017], [-5.009, -6.337, 8.011], [-2.502, -1.256, 8.014], [-7.538, -3.792, 8.017], [-5.052, -1.243, 8.018], [-2.538, -3.781, 8.013], [-7.549, -6.299, 8.063], [-1.219, -1.261, 8.893], [-1.264, -3.774, 8.897], [-6.255, -3.783, 8.898], [-3.774, -1.263, 8.892], [-6.335, -1.255, 8.91], [-3.822, -3.772, 8.898], [-3.773, -6.288, 8.946], [-6.237, -6.296, 8.938], [-8.856, -6.296, 8.957], [-6.288, -2.521, 9.738], [-1.24, -2.516, 9.737], [-8.843, -5.017, 9.752], [-3.777, -0.019, 9.745], [-3.805, -2.517, 9.74], [-5.899, -5.035, 9.781], [-0.885, -0.01, 9.792], [-9.221, -7.554, 9.811], [-4.161, -5.015, 9.817], [-7.556, -2.543, 10.567], [-2.531, -2.52, 10.56], [-5.045, -2.503, 10.572], [-3.889, -0.103, 10.94], [-8.885, -4.934, 10.954], [-1.334, -0.099, 11.031], [-6.358, -4.997, 11.038], [-3.745, -4.931, 11.072], [-6.304, -0.038, 11.102], [-7.759, -6.187, 12.622], [-7.684, -0.626, 12.727], [-5.028, -4.54, 12.718], [-2.604, -2.431, 13.021], [-7.652, -3.382, 13.171], [-5.294, -7.272, 13.243], [-8.979, -7.194, 14.966], [-3.993, -3.51, 15.039], [-8.927, -4.46, 15.243], [-3.97, -6.273, 15.265], [-6.49, -2.42, 15.292], [-3.976, -0.667, 15.341], [-2.73, -2.524, 17.436], [-7.769, -6.265, 17.473], [-7.66, -0.634, 17.479], [-5.164, -4.435, 17.461], [-5.188, -7.241, 17.512], [-7.721, -3.456, 17.506], [-6.496, -2.504, 19.792], [-3.966, -6.265, 19.76], [-3.894, -0.671, 19.748], [-8.903, -4.425, 19.801], [-8.965, -7.244, 19.772], [-3.924, -3.469, 19.718]]}}], "run_times": ["structure search with the learned potential PET-MAD (252 atoms): 1,835 s on 16 vCPUs (AMD EPYC).", "r²SCAN relaxation in our DFT code (252 atoms): 645 s on 16 vCPUs (Intel Xeon).", "r²SCAN single point in our DFT code (252 atoms): 1,269 s on 16 vCPUs (Intel Xeon)."]}